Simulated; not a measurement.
{"formula": "Ti2CuSb3", "space_group": "P-4m2", "property": "optical response and colour of a metal", "method": {"name": "r²SCAN", "program": "dft", "known_error": "In our tests on 21 metals, its reflectance near 633 nm missed the measured one by 4 percentage points in the median, but by 19 to 28 in copper, TiN and AuAl₂, and in an earlier test by 38 in VN."}, "notes": ["The spectrum is that of independent particles, without local fields or spin–orbit coupling. The free electrons' damping isn't calculated, but taken as 0.1 eV. The transitions between bands are smeared by 0.1 eV, and their lifetimes, which would smooth peaks and dips, are left out.", "A reflectance is a flat surface's at normal incidence, and the colour is that of its mirror reflection in daylight. They and ε are means over polarisations. The film is free-standing and has that mean ε, and the sunlight is AM1.5G. The sphere is far smaller than the wavelength, and a value for a range is a mean over photon energy. The dip is the lowest clear local minimum from 390 to 750 nm, and its place is only rough.", "These are the figures of the magnetic order that is given, and can change much with that order. The plasma energy and colour can be far off if the moments are false.", "The lowest plasmon is taken as the first energy at which ε₁ rises through zero with an ε₂ under 2, or under 5 if that zero is sharp. The strongest peak of energy loss can lie far higher. Over 8 eV ε₁ often grazes zero, so the plasmon can be many eV wide, and another zero could have counted. Its energy hasn't been tested against measurement."], "caution": "The crystal's structure or ground state is in some doubt; see the notes after the results.", "structure": {"cell": {"a": 3.782, "c": 8.285}, "sites": [["Ti", "2g", 0, 0.5, 0.2631], ["Cu", "1a", 0, 0, 0], ["Sb", "1b", 0.5, 0.5, 0], ["Sb", "2g", 0, 0.5, 0.6249]], "relaxed_in": "r²SCAN", "starting_structure": "a calculated one from the Materials Project"}, "values": {"unscreened_plasma_energy_of_free_electrons_eV": 3.57, "least_unscreened_plasma_energy_over_polarisations_eV": 1.75, "polarisation_of_plasmon_and_onset": "across c", "lowest_plasmon_eV": 17.17, "interband_onset_eV": null, "reflectance_percent": {"450 nm": 53, "550 nm": 49, "633 nm": 46, "650 nm": 47}, "permittivity_at_633_nm": {"ε1": 9.1, "ε2": 18}, "dip_in_reflectance": {"wavelength_nm": 620, "reflectance_percent": 46}, "interband_ε2": {"0.5 eV": 34, "0.75 eV": 30, "1 eV": 25, "1.25 eV": 22, "1.5 eV": 20, "2 eV": 18, "3 eV": 21, "5 eV": 9.6}, "colour_CIELAB": {"L*": 75, "a*": 0, "b*": -4, "C*": 4}, "sunlight_absorbed_by_an_opaque_piece_percent": 47, "daylight_through_a_10_nm_film_percent": 22, "width_of_hyperbolic_range_eV": 0.0, "absorption_of_a_small_sphere_in_water_um2_per_um3": {"400 to 700 nm": 9.8, "700 to 1350 nm": 5.7}, "mean_interband_ε2_from_800_to_2500_nm": 26}, "ground_state": {"method": "r²SCAN", "program": "dft", "energy_above_hull_meV_per_atom": 71, "magnetic_order": "ferromagnetic", "kind_of_order_is_decided_in_this_method": false}, "notes_on_the_results": {"notes": ["The free electrons' plasma energy is 3.57 eV (4.2 across c and 1.8 along c). The plasmon is given for light polarised across c, where the crystal conducts best. That polarisation's ε₁ first rises through zero at 1.13 eV, but with an ε₂ of 21 that is too damped to count as a plasmon. The lowest zero that is sharp, or has little loss, is the plasmon at 17.17 eV.", "Up to 8 eV, the mean ε₂ of the transitions between bands has a local peak of 23 at 2.7 eV. For light polarised across c, the ε₂ of the transitions between bands is already over 1 at 0.3 eV, the lowest energy that is looked at, so no onset is given. A clear window, in which it stays under 1 just above the plasmon, is looked for only where the plasmon lies under 5 eV.", "At 633 nm, depending on the polarisation, it reflects 45% across c and 50% along c, a contrast of 6 points by the unrounded values.", "The absorption of a small sphere of it in water has no strong, clear peak between 0.5 and 5 eV, but rises to 56 μm² per μm³ by 5 eV. The sphere's plasmon needs ε₁ near −3.5 and a small ε₂.", "From 0.3 eV, the lowest energy that is looked at, to 1.12 eV, ε₁ is negative for one polarisation and positive for another, and that is the widest of several such stretches. But to count as hyperbolic it has to be larger in size than ε₂ in both, and no such range is 0.05 eV wide. Within that stretch it comes nearest at 0.47 eV, where ε is −59 + 50i across c and 33 + 37i along c.", "The remaining notes are on the crystal's structure and ground state.", "The magnetic order is undecided, since the lowest states are too close to rank with confidence. DFT often gives a metal weak moments that the real one lacks, so this one's may not be real."]}, "run_times": {"this_property": ["r²SCAN single point with independent-particle optics (6 atoms, 784 k-points, 45 empty bands, spin-polarised): 52 min on 4 vCPUs (AMD EPYC)."]}}